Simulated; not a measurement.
{"formula": "TiO(SO4)·H2O", "space_group": "P2_12_12_1", "property": "electric field gradients and quadrupole couplings", "method": {"name": "r²SCAN", "program": "dft", "known_error": "In our tests on 74 crystals, 83 quadrupole couplings of various elements lay typically 10% from the measured ones, and within 25% four times in five, though small ones can be far off."}, "notes": ["The gradients are for atoms at rest. Vzz is the tensor's principal value of largest size. A coupling is the size of eQVzz/h, for the isotope's tabulated quadrupole moment Q (Stone, IAEA, INDC(NDS)-0833, 2021). A site's number counts its element's sites in the structure's order.", "Our tests had no ²H. Where water or a CH₃, NH₃ or NH₄ group turns, a measured coupling is an average, and can be far smaller.", "The remaining notes are on the crystal's structure and ground state.", "In a wide-gap oxide of Ti, V, Nb, Ta, Mo or W, the gap in r²SCAN is typically 0 to 15% below the measured edge of absorption, by our tests."], "structure": {"cell": {"a": 5.1, "b": 8.654, "c": 9.822}, "sites": [["Ti", "4a", 0.2437, 0.2114, 0.3794], ["H", "4a", 0.0727, 0.0752, 0.9502], ["H", "4a", 0.1143, 0.9274, 0.4689], ["S", "4a", 0.2334, 0.5847, 0.3241], ["O", "4a", 0.0342, 0.1374, 0.2108], ["O", "4a", 0.0399, 0.7321, 0.0212], ["O", "4a", 0.0728, 0.337, 0.738], ["O", "4a", 0.2193, 0.3876, 0.9685], ["O", "4a", 0.2348, 0.0226, 0.9256], ["O", "4a", 0.251, 0.5845, 0.7922]], "relaxed_in": "r²SCAN", "starting_structure": "a calculated one from the Materials Project"}, "values": {"sites": {"Ti": {"Vzz_1e21_V_per_m2": 4.34, "asymmetry": 0.6, "Vzz_axis": "towards a neighbouring O", "isotope": "49Ti", "quadrupole_coupling_size_MHz": 25.9, "highest_NQR_line_MHz": 5.34}, "H1": {"Vzz_1e21_V_per_m2": 3.71, "asymmetry": 0.12, "isotope": "2H", "quadrupole_coupling_size_MHz": 0.257, "highest_NQR_line_MHz": 0.2}, "H2": {"Vzz_1e21_V_per_m2": 3.43, "asymmetry": 0.13, "isotope": "2H", "quadrupole_coupling_size_MHz": 0.237, "highest_NQR_line_MHz": 0.186}, "S": {"Vzz_1e21_V_per_m2": -2.6, "asymmetry": 0.52, "isotope": "33S", "quadrupole_coupling_size_MHz": 4.36, "highest_NQR_line_MHz": 2.28}, "O1": {"Vzz_1e21_V_per_m2": 14.0, "asymmetry": 0.07, "isotope": "17O", "quadrupole_coupling_size_MHz": 8.7, "highest_NQR_line_MHz": 2.61}, "O2": {"Vzz_1e21_V_per_m2": -2.54, "asymmetry": 0.34, "isotope": "17O", "quadrupole_coupling_size_MHz": 1.57, "highest_NQR_line_MHz": 0.462}, "O3": {"Vzz_1e21_V_per_m2": 14.2, "asymmetry": 0.03, "isotope": "17O", "quadrupole_coupling_size_MHz": 8.77, "highest_NQR_line_MHz": 2.63}, "O4": {"Vzz_1e21_V_per_m2": 12.8, "asymmetry": 0.15, "isotope": "17O", "quadrupole_coupling_size_MHz": 7.92, "highest_NQR_line_MHz": 2.36}, "O5": {"Vzz_1e21_V_per_m2": -14.9, "asymmetry": 0.63, "isotope": "17O", "quadrupole_coupling_size_MHz": 9.24, "highest_NQR_line_MHz": 2.6}, "O6": {"Vzz_1e21_V_per_m2": 14.1, "asymmetry": 0.09, "isotope": "17O", "quadrupole_coupling_size_MHz": 8.72, "highest_NQR_line_MHz": 2.61}}}, "ground_state": {"method": "r²SCAN", "program": "dft", "energy_above_hull_meV_per_atom": 0, "magnetic_order": "none"}, "run_times": {"this_property": ["r²SCAN single point with electric field gradients (40 atoms, 90 k-points): 15 s on 16 vCPUs (AMD EPYC)."]}}